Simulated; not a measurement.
{"formula": "Ag2MoO4", "space_group": "Cm", "property": "Bader charges", "method": {"name": "r²SCAN, with Bader's analysis of the density", "program": "our DFT code", "known_error": "In our tests on over 100 crystals, our DFT code's and VASP's mean charges of an element differed by 0.01 e in the median, and by about 0.3 e at most, in perchlorates, where our DFT code's match a calculation with all the electrons."}, "notes": ["Sites are numbered by element in the order of the structure's list, and are given only where an element's atoms differ by 0.05 e or more.", "A Bader charge is not an oxidation state: in a salt it's usually smaller, and in an alloy it also counts how the atoms share the space.", "Our own script averages the atoms' charges, and gives any maximum of the density on a bond between two like atoms of a non-metal or metalloid to those atoms.", "The remaining notes are on the crystal's structure and ground state.", "r²SCAN puts Cu's and Ag's filled d levels too high, so such a compound's gap is typically 0.8 to 1.5 eV too narrow, and can close."], "structure": {"cell": {"a": 5.612, "b": 9.309, "c": 3.966, "beta": 105.6}, "sites": [["Ag", "4b", 0, 0.1857, 0], ["Mo", "2a", 0.4608, 0, 0.4516], ["O", "2a", 0.1295, 0, 0.3884], ["O", "2a", 0.4673, 0, 0.0074], ["O", "4b", 0.1163, 0.3314, 0.5834]], "relaxed_in": "r²SCAN", "starting_structure": "a calculated one from the Alexandria database"}, "values": {"mean_charges_e": {"Ag": 0.71, "Mo": 2.73, "O": -1.04}, "charges_of_unlike_sites_e": {"O1": -1.01, "O2": -1.08, "O3": -1.03}, "mean_basin_volumes_Å3": {"Ag": 18.6, "Mo": 9.8, "O": 13.2}}, "ground_state": {"method": "r²SCAN", "program": "our DFT code", "energy_above_hull_meV_per_atom": 52, "magnetic_order": "none"}, "notes_on_the_results": {"notes": ["The remaining notes are on the crystal's structure and ground state.", "The crystal lies 52 meV per atom above another structure of this formula, a measured one (COD 7222296) in space group Fd-3m."]}, "run_times": {"this_property": ["Our DFT code, r²SCAN single point with Bader charges (7 atoms, 384 k-points): 21 s on 4 vCPUs (AMD EPYC)."]}}